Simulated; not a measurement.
{"formula": "Ti2FePtSb2", "space_group": "I-42d", "property": "Pockels effect", "method": {"name": "r²SCAN perturbation theory for χ⁽²⁾, the Raman tensors, the Born charges and the vibrations at Γ, in a clamped cell at 0 K and at low optical frequency", "program": "The DFT code, with our own scripts for combining those by Veithen, Gonze and Ghosez's formula", "known_error": "In our tests on three crystals whose gaps in r²SCAN are under 1.5 eV, CdSe's r was 0.9 times the measured one, GaAs's 1.4 times, and CuCl's had the wrong sign."}, "notes": ["r is in Voigt's notation, with x, y and z along a, b and c. Symmetry gives the entries that aren't listed, and all change sign in the inverted crystal.", "Each largest value is over all polarisations of the light and directions of the field. The field's sense, which isn't given, is the one that makes r positive, and its parts' signs follow that.", "A field E changes the refractive index n by −n³rE/2.", "A direction in square brackets is a lattice vector's.", "The values leave out spin–orbit coupling."], "caution": "The crystal's structure or ground state is in some doubt; see the notes after the results.", "values": {"largest_r_pm_per_V": 1.72, "largest_n3r_pm_per_V": 147, "largest_n3r_over_the_permittivity_along_the_field_pm_per_V": 4.34, "of_the_largest_r": {"light_polarised": "along [110]", "field": "along c", "electrons_part_pm_per_V": 0.16, "ions_part_pm_per_V": 1.56, "clamped_permittivity_along_the_field": 33.9, "vibrations_that_give_most": [{"frequency_cm-1": 157, "part_pm_per_V": 0.5, "kinetic_energy": "43% on Pt, 29% on Ti and 27% on Sb"}, {"frequency_cm-1": 105, "part_pm_per_V": 0.45, "kinetic_energy": "57% on Sb, 19% on Pt and 15% on Fe"}, {"frequency_cm-1": 267, "part_pm_per_V": 0.26, "kinetic_energy": "74% on Ti and 16% on Fe"}]}, "r_pm_per_V": {"r63": 1.72, "r41": 1.12}, "electrons_parts_pm_per_V": {"r63": 0.16, "r41": 0.16}, "ions_parts_pm_per_V": {"r63": 1.56, "r41": 0.95}, "refractive_indices_for_light_polarised": {"across c": 4.408, "along c": 4.351}}, "structure": {"cell": {"a": 6.056, "c": 11.966}, "sites": [["Ti", "8d", 0.2374, 0.25, 0.125], ["Fe", "4a", 0, 0, 0], ["Pt", "4b", 0, 0, 0.5], ["Sb", "8d", 0.769, 0.25, 0.125]], "relaxed_in": "r²SCAN", "starting_structure": "a calculated one from the Open Quantum Materials Database"}, "ground_state": {"method": "r²SCAN", "program": "dft", "energy_above_hull_meV_per_atom": 0, "magnetic_order": "none"}, "notes_on_the_results": {"notes": ["The electrons' response keeps r²SCAN's own gap, which is about 1.0 eV on its k-mesh, though a mesh can miss the band edges. The cell is clamped, as above its acoustic resonances, so the part that a piezoelectric strain adds is left out.", "The product n³r is largest for about the same light and field as r.", "The ratio of n³r to the clamped permittivity along the field is largest for about the same light and field as r.", "The remaining notes are on the crystal's structure and ground state.", "Without spin–orbit coupling, a narrow gap in r²SCAN of a compound of Sb, Te, Hg or Tl can be too wide as well as too narrow."]}, "run_times": {"this_property": ["r²SCAN DFPT Raman tensors and χ⁽²⁾ with their ground state (12 atoms, 4×4×4 k-mesh, 6×6×6 k-mesh for the density and further k-points of its own for the field's response): 85 s on 16 vCPUs (AMD EPYC).", "r²SCAN DFPT Γ-point phonons, permittivity and Born charges with their ground state (12 atoms, 5×5×5 k-mesh, further k-points of its own for the field's response): 55 s on 16 vCPUs (AMD EPYC).", "Together these used 37 vCPU-minutes."]}}